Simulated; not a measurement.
{"formula": "Ti6CuZn5", "space_group": "Cmmm", "property": "magnetic ordering temperature, exchange couplings and magnons", "method": {"name": "r²SCAN linear response, with a classical Monte Carlo", "program": "The DFT code and UppASD 6.0.2"}, "notes": ["The spins are turned slightly, with all the electrons free to relax, and the energy is mapped on E = −Σ J e·e over pairs of unit vectors, so a positive J favours parallel spins.", "The Curie–Weiss temperature is much rougher than an ordering temperature, and can have the wrong sign where couplings compete.", "A coupling's neighbours are the number of such pairs that an atom of its first site has, on average.", "An element's sites are numbered as they come in the structure.", "The remaining notes are on the crystal's structure and ground state.", "r²SCAN can give a metal moments that are too large, or that the real one lacks, and can choose the wrong order."], "caution": "Some of these results are doubtful; see the notes after them.", "values": {"neel_temperature_K": 262, "mean_field_temperature_K": 355, "curie_weiss_temperature_K": -146, "model_keeps_the_order": true, "magnon_bandwidth_meV": 414, "fastest_magnon_speed_km_per_s": 63, "slowest_magnon_speed_km_per_s": 44, "mean_spins_with_what_they_induce_μB": {"Ti1": 0.84, "Ti2": 0.79}, "chief_couplings": [{"pair": "Ti1–Ti2", "distance_Å": 3.06, "neighbours": 4, "spins": "parallel", "J_meV": 13.3}, {"pair": "Ti1–Ti2", "distance_Å": 4.4, "neighbours": 6, "spins": "67% opposed", "J_meV": -6.8}, {"pair": "Ti1–Ti2", "distance_Å": 4.47, "neighbours": 4, "spins": "opposed", "J_meV": -7.0}, {"pair": "Ti2–Ti2", "distance_Å": 3.12, "neighbours": 2, "spins": "parallel", "J_meV": 13.1}, {"pair": "Ti2–Ti2", "distance_Å": 3.17, "neighbours": 1, "spins": "opposed", "J_meV": -3.5}, {"pair": "Ti2–Ti2", "distance_Å": 3.25, "neighbours": 1, "spins": "opposed", "J_meV": -6.8}, {"pair": "Ti2–Ti2", "distance_Å": 4.3, "neighbours": 1, "spins": "parallel", "J_meV": -7.2}, {"pair": "Ti2–Ti2", "distance_Å": 4.36, "neighbours": 2, "spins": "parallel", "J_meV": -6.3}, {"pair": "Ti2–Ti2", "distance_Å": 4.45, "neighbours": 2, "spins": "opposed", "J_meV": -5.4}, {"pair": "Ti1–Ti1", "distance_Å": 3.15, "neighbours": 1, "spins": "opposed", "J_meV": 1.9}, {"pair": "Ti1–Ti1", "distance_Å": 3.27, "neighbours": 1, "spins": "opposed", "J_meV": -2.5}]}, "structure": {"cell": {"a": 4.359, "b": 13.074, "c": 6.421}, "sites": [["Ti", "4k", 0, 0, 0.2455], ["Ti", "8n", 0, 0.3356, 0.2468], ["Cu", "2b", 0.5, 0, 0], ["Zn", "2c", 0.5, 0, 0.5], ["Zn", "4i", 0, 0.1672, 0], ["Zn", "4j", 0, 0.1683, 0.5]], "relaxed_in": "r²SCAN", "starting_structure": "a calculated one from the Alexandria database"}, "ground_state": {"method": "r²SCAN", "program": "dft", "energy_above_hull_meV_per_atom": 39, "magnetic_order": "antiferromagnetic"}, "notes_on_the_results": {"notes": ["In this calculation it is a metal.", "All of one atom's couplings add up to: Ti1 +91.5, Ti2 +92.1 meV. In such a sum each counts as positive where it favours this order. The model fades them out between 12 and 24 Å, and each sum is of the faded ones, though the chief couplings are given whole. In the model, parallel spins lie 65 meV per spin above this order, with the structure held.", "In the model this order is stable against every small turn, so no spiral, canting or other order lies lower.", "Moments this small change their size as they turn, which the model leaves out, so the temperatures may be wrong by a factor of two or more. Couplings that oppose this order cancel 38% of those that favour it. The Monte Carlo's figure is sensitive to errors in that share.", "The magnons are from linear spin-wave theory without anisotropy. The higher magnons would be broadened by the electrons' spin flips. The model holds these small moments at a fixed size, so its magnons may be far off.", "The response is on a k-mesh of 576 points, with a smearing of 0.1 eV.", "A metal's distant couplings converge slowly. In our test on 142 metals of up to 16 atoms, by the force theorem, a k-mesh 1.5 times as fine, with the couplings faded out by 36 Å, changed the mean-field temperature by a median 1%. It changed those stiffnesses and magnon speeds that we would give as values by a median 3%, and one in ten by over 14%, and it reversed the order's stability against small turns in 9 of the metals."]}, "run_times": {"this_property": ["r²SCAN single point (12 atoms, 72 k-points, spin-polarised, light settings): 15 s on 4 vCPUs (AMD EPYC).", "r²SCAN single point with exchange couplings (12 atoms, 576 k-points, spin-polarised): 61 min on 16 vCPUs (Intel Xeon).", "UppASD, classical Heisenberg Monte Carlo temperature scan with the model's ground state and spin waves (6 spins and 5,658 couplings per cell, supercells of some thousands of spins): 6.6 min on 4 vCPUs (AMD EPYC).", "Together these used 17 vCPU-hours."]}}